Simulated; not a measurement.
{"material": "amorphous Al₈₃Hf₁₇ oxynitride with 28% N", "family": "amorphous high-κ oxides", "design": {"base": "Al", "second": "Hf", "second_percent": 17, "third": null, "third_percent": 0, "fourth": null, "fourth_percent": 0, "nitrogen": 28}, "nominal_atomic_percent": {"Al": 34.72, "Hf": 7.11, "N": 16.29, "O": 41.88}, "method": "One cell of this glass, which learned potentials quenched from the melt and DFT then relaxed. One cell's values scatter about the glass's. Springs kept the hot anions from pairing. So fast a quench leaves more disorder than a real glass has, and the composition may really crystallise or unmix. VASP then calculated the cells in r²SCAN+rVV10 at one k-point, without spin. A cell counts as relaxed if no force is over 0.15 eV/Å. A learned potential proposes how the ions follow a strain or a field, and directions in which it slides are pinned. That can leave one cell's modulus a fifth too high. The moduli are Voigt's averages, an upper bound. Neighbours are counted within 1.32 times the cation's usual distance to its three nearest anions, and their means are over the cations. The mean bond length averages each kind of bond's median. The formation energy is from the elements' crystals and molecules, whose runs had their own cutoff and k-meshes, with no correction. The electrons' responses are plain r²SCAN's. The spectrum is of independent electrons on a finer mesh, with the empty bands raised by HSE06's shift. Tauc's line is fitted where α is 30,000 to 200,000 per cm, and no gap is given where it ends well below the cells' lowest transitions. The index is at 633 nm, from ε∞ in a finite field, with that spectrum's dispersion.", "check_against_measurements": {"summary": "Against measurements on dense films and bulk glasses of oxides and oxynitrides, this method's mean error, and its root-mean-square error in a change, were: density 1% low and 5% (45 cases); Young's modulus 18% low and 21% (29 cases); index 1% high and 3% (34 cases); dielectric constant κ 3% low and 37% (76 cases); Tauc gap 13% low and 23% (31 cases, and 1 with no value). Over amorphous materials of all sorts, they were 1% high and 2% for 50 bond lengths, and 1% high and 13% for 53 coordination numbers. No formation energy or thermal conductivity was compared.", "properties": {"density": {"bar": "met", "least_change_taken_as_resolved": "12%"}, "Young's modulus": {"bar": "missed, with an error in a change of 21% (23% among films), against a bar of 11% and 64% for predicting no change", "least_change_taken_as_resolved": "26%"}, "refractive index": {"bar": "missed, with an error in a change of 4.1% among films, against a bar of 3.5% and 19% for predicting no change", "least_change_taken_as_resolved": "7%"}, "dielectric constant κ": {"bar": "missed, with an error in a change of 37% (45% among films), against a bar of 15% and 90% for predicting no change", "least_change_taken_as_resolved": "57%"}, "Tauc gap": {"bar": "missed, with an error in a change of 23%, against a bar of 9% and 39% for predicting no change", "least_change_taken_as_resolved": "26%"}, "mean bond length": {"bar": "missed, with an error in a change of 2.7% among films, against a bar of 2% and 22% for predicting no change", "least_change_taken_as_resolved": "4%"}, "mean coordination number": {"bar": "missed, with an error in a change of 13% (15% among films), against a bar of 10% and 69% for predicting no change", "least_change_taken_as_resolved": "17%"}}}, "atoms_in_the_cell": {"Al": 34, "Hf": 7, "N": 16, "O": 41}, "density_g_per_cm3": 4.641, "youngs_modulus_gpa": 184.038, "mean_coordination": 4.707, "mean_bond_length_angstrom": 1.901, "formation_energy_ev_per_atom": -2.722, "static_dielectric_constant": 11.334, "refractive_index": 1.916, "tauc_gap_ev": 4.313, "bulk_modulus_gpa": 147.393, "shear_modulus_gpa": 71.228, "electronic_dielectric_constant": 3.57, "hse06_gap_between_levels_at_gamma_ev": 3.299, "failures": [], "structure_from_the_learned_potential": {"cubic_cell_side_angstrom": 10.302, "positions_angstrom": {"Al": [[8.64, 5.935, 3.23], [3.045, 5.907, 6.292], [3.313, 8.012, 1.835], [0.474, 8.349, 3.307], [2.384, 4.333, 8.926], [5.35, 4.929, 8.066], [4.743, 5.294, 0.769], [9.512, 1.37, 0.275], [1.988, 0.499, 1.872], [6.998, 8.146, 4.945], [7.492, 2.652, 8.886], [1.262, 9.139, 10.105], [5.197, 1.57, 8.434], [2.513, 3.259, 4.881], [7.396, 7.34, 7.661], [8.786, 7.716, 0.681], [8.05, 4.696, 6.61], [4.479, 1.716, 3.478], [1.024, 3.251, 2.303], [9.838, 7.551, 5.885], [4.947, 9.008, 7.229], [10.098, 6.687, 8.546], [6.638, 1.943, 0.897], [7.065, 9.689, 9.561], [8.634, 3.871, 1.687], [7.059, 1.923, 5.328], [1.993, 8.435, 7.138], [5.668, 7.491, 10.01], [1.427, 5.954, 3.774], [9.619, 3.102, 4.712], [0.401, 5.81, 0.64], [10.102, 3.522, 8.213], [3.748, 2.426, 0.629], [7.664, 5.208, 9.942]], "Hf": [[5.682, 4.914, 4.252], [6.047, 9.82, 2.222], [1.345, 0.631, 4.882], [8.91, 0.077, 3.139], [2.382, 1.116, 7.795], [3.59, 8.181, 4.754], [8.96, 10.227, 7.193]], "N": [[6.515, 1.105, 9.552], [2.15, 7.56, 3.16], [5.025, 1.522, 1.691], [8.91, 4.164, 3.433], [6.856, 8.552, 0.778], [0.618, 5.079, 9.192], [8.058, 0.892, 1.563], [6.909, 3.742, 5.41], [5.906, 5.696, 9.708], [6.115, 8.475, 8.49], [8.155, 8.431, 6.324], [8.808, 5.815, 1.239], [3.555, 4.925, 7.685], [0.342, 7.575, 10.302], [1.001, 2.599, 4.021], [7.401, 3.482, 0.408]], "O": [[4.289, 6.245, 4.988], [5.435, 8.715, 5.525], [4.615, 8.607, 2.913], [3.667, 7.771, 7.144], [4.438, 0.389, 7.399], [2.28, 2.223, 1.548], [4.097, 3.332, 4.098], [10.037, 2.872, 1.172], [3.655, 1.758, 9.321], [0.491, 0.715, 6.8], [6.575, 5.867, 7.043], [5.859, 3.195, 8.152], [3.495, 4.156, 0.179], [8.353, 6.869, 9.167], [8.263, 4.267, 8.404], [1.241, 5.055, 2.148], [2.553, 9.601, 5.842], [10.293, 9.117, 4.886], [2.646, 9.388, 0.998], [7.434, 1.167, 6.913], [4.135, 7.029, 0.661], [1.815, 7.159, 5.786], [2.05, 4.907, 5.049], [2.074, 9.532, 8.581], [7.332, 9.283, 3.646], [0.694, 10.265, 2.964], [0.281, 8.085, 7.493], [2.658, 1.94, 5.994], [9.369, 8.474, 2.241], [1.495, 2.831, 8.399], [0.646, 0.383, 0.417], [3.034, 0.604, 3.493], [8.782, 1.456, 4.647], [5.44, 4.929, 2.31], [5.938, 1.117, 4.214], [7.178, 6.546, 4.114], [8.766, 9.712, 9.087], [10.069, 6.702, 4.096], [9.237, 2.041, 8.943], [9.251, 6.105, 6.82], [9.606, 3.555, 6.431]]}}, "structure_relaxed_by_dft": {"cubic_cell_side_angstrom": 10.292, "positions_angstrom": {"Al": [[8.622, 5.939, 3.218], [3.039, 5.939, 6.298], [3.312, 8.011, 1.826], [0.471, 8.347, 3.302], [2.38, 4.328, 8.912], [5.344, 4.912, 8.053], [4.736, 5.288, 0.773], [9.492, 1.367, 0.283], [1.99, 0.499, 1.874], [6.985, 8.139, 4.933], [7.487, 2.653, 8.896], [1.26, 9.136, 10.093], [5.199, 1.557, 8.425], [2.518, 3.271, 4.895], [7.394, 7.315, 7.645], [8.777, 7.722, 0.664], [8.049, 4.679, 6.607], [4.475, 1.71, 3.479], [1.025, 3.258, 2.304], [9.856, 7.528, 5.869], [4.932, 8.988, 7.215], [10.091, 6.69, 8.534], [6.632, 1.947, 0.902], [7.055, 9.673, 9.541], [8.627, 3.873, 1.692], [7.057, 1.893, 5.323], [1.975, 8.444, 7.123], [5.657, 7.479, 9.997], [1.425, 5.951, 3.77], [9.605, 3.104, 4.713], [0.405, 5.807, 0.638], [10.092, 3.518, 8.216], [3.738, 2.431, 0.629], [7.665, 5.208, 9.939]], "Hf": [[5.677, 4.906, 4.275], [6.045, 9.83, 2.218], [1.336, 0.641, 4.88], [8.906, 0.072, 3.139], [2.385, 1.115, 7.788], [3.584, 8.191, 4.732], [8.965, 10.182, 7.18]], "N": [[6.518, 1.1, 9.55], [2.147, 7.56, 3.15], [5.012, 1.53, 1.684], [8.912, 4.172, 3.432], [6.841, 8.544, 0.771], [0.617, 5.078, 9.179], [8.036, 0.887, 1.572], [6.906, 3.715, 5.414], [5.902, 5.682, 9.696], [6.106, 8.452, 8.472], [8.148, 8.407, 6.308], [8.799, 5.815, 1.239], [3.551, 4.908, 7.66], [0.346, 7.566, 10.282], [1.003, 2.609, 4.025], [7.404, 3.481, 0.41]], "O": [[4.277, 6.253, 4.974], [5.424, 8.706, 5.514], [4.611, 8.61, 2.906], [3.641, 7.748, 7.114], [4.434, 0.377, 7.394], [2.277, 2.223, 1.557], [4.108, 3.325, 4.117], [10.022, 2.867, 1.182], [3.659, 1.759, 9.314], [0.5, 0.701, 6.802], [6.57, 5.844, 7.026], [5.859, 3.183, 8.156], [3.487, 4.158, 0.173], [8.347, 6.86, 9.154], [8.263, 4.264, 8.405], [1.248, 5.06, 2.139], [2.553, 9.597, 5.833], [10.271, 9.116, 4.881], [2.651, 9.386, 0.99], [7.427, 1.115, 6.893], [4.131, 7.021, 0.659], [1.76, 7.165, 5.78], [2.054, 4.918, 5.049], [2.083, 9.518, 8.572], [7.326, 9.266, 3.633], [0.694, 10.256, 2.959], [0.26, 8.107, 7.49], [2.66, 1.938, 5.99], [9.36, 8.466, 2.228], [1.491, 2.826, 8.398], [0.643, 0.387, 0.421], [3.035, 0.595, 3.494], [8.789, 1.451, 4.646], [5.413, 4.935, 2.324], [5.949, 1.1, 4.182], [7.16, 6.539, 4.103], [8.758, 9.687, 9.084], [10.055, 6.703, 4.078], [9.227, 2.035, 8.938], [9.248, 6.099, 6.819], [9.604, 3.548, 6.433]]}}, "run_times": ["melt and quench on the learned potential PET-MAD-S 1.6 (with VASP's single points, to correct its pressure), 6 runs (98 atoms): 2,762 to 4,802 s each on 4 vCPUs (AMD EPYC, Intel Xeon).", "r²SCAN+rVV10 relaxation in VASP, 6 runs (98 atoms): 204 to 632 s each on 16 vCPUs (AMD EPYC, Intel Xeon).", "r²SCAN response to a field in VASP, 4 runs (98 atoms): 927 to 2,098 s each on 16 vCPUs (AMD EPYC).", "r²SCAN+rVV10 force constants in VASP, 4 runs (98 atoms): 449 to 868 s each on 16 vCPUs (AMD EPYC).", "r²SCAN+rVV10 elastic constants in VASP, 6 runs (98 atoms): 672 to 856 s each on 16 vCPUs (AMD EPYC, Intel Xeon).", "HSE06 levels in VASP, 4 runs (98 atoms): 122 to 303 s each on 16 vCPUs (AMD EPYC, Intel Xeon).", "r²SCAN optical spectrum in VASP, 4 runs (98 atoms): 429 to 841 s each on 16 vCPUs (AMD EPYC)."]}